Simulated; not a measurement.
{"formula": "Zr3Ti3Sn2Si", "space_group": "P-62m", "property": "relaxed structure and formation energy", "method": {"name": "r²SCAN", "program": "dft", "known_error": "On alloys and other crystals with few anions or none in our tests, it missed measured formation enthalpies by 0.05 eV per atom and volumes by 1.5% on average. Its competing phases and elements may have used any of our builds. Put on one zero, their energies agreed within 0.13 meV per atom in nine of ten, but about one magnetic run in fifty ended in another state."}, "notes": ["A learned potential took the relaxation's first steps, and DFT finished it. No distortion of lower symmetry was looked for, except any that an order of spins or orbitals brings, so the crystal may be unstable against one.", "The values with spin–orbit coupling rest on a further run, with no atom moved. All the others leave it out.", "The hull is built from a list of measured and predicted phases of these elements, in the same method. Most of those were relaxed by a learned potential and then loosely by DFT, which in a few left the potential's cell as it was.", "In our tests the cohesive energies of 22 transition metals missed by 0.4 eV per atom on average, and a compound carries its elements' errors in proportion.", "The states at the Fermi level are averaged over about 0.1 eV.", "Our list of phases has no other structure of this formula, so none was compared.", "r²SCAN puts grey tin, the reference for Sn, about 0.1 eV per atom too far below white tin, the metal (against the real difference in Mehl et al., arXiv:2010.07168). So a metal's formation energy can be about 0.1 eV too high for each Sn atom, as our fit to measured intermetallics also finds, with a wide scatter. That changes its energy above the hull only where elemental Sn is a competing phase."], "structure": {"cell": {"a": 7.283, "c": 3.883}, "sites": [["Zr", "3f", 0.3885, 0, 0], ["Ti", "3g", 0.7719, 0, 0.5], ["Sn", "2d", "1/3", "2/3", 0.5], ["Si", "1a", 0, 0, 0]], "relaxed_in": "r²SCAN", "before_relaxation": {"source": "a guess, made by putting other elements into another crystal's structure, and relaxing or resizing it with learned potentials", "space_group": "P-62m", "cell": {"a": 7.306, "c": 3.922}, "sites": [["Zr", "3f", 0.3899, 0, 0], ["Ti", "3g", 0.7757, 0, 0.5], ["Sn", "2d", "1/3", "2/3", 0.5], ["Si", "1a", 0, 0, 0]]}}, "values": {"formation_energy_eV_per_atom": -0.674, "energy_above_hull_meV_per_atom": 0, "cohesive_energy_eV_per_atom": 5.38, "band_gap_eV": 0.0, "states_at_fermi_level_per_eV_per_atom": 0.53, "unenhanced_sommerfeld_coefficient_mJ_per_K2_per_mol_of_atoms": 1.26, "density_g_per_cm3": 6.36, "volume_Å3_per_atom": 19.82, "magnetic_order": "none", "formation_energy_with_spin_orbit_eV_per_atom": -0.675, "band_gap_with_spin_orbit_eV": 0.0, "states_at_fermi_level_with_spin_orbit_per_eV_per_atom": 0.53, "dimensions_of_bonding": 3, "is_polar": false, "nearest_neighbours_Å": {"Ti–Si": 2.56, "Zr–Si": 2.83, "Ti–Sn": 2.89}, "neighbours": {"Zr": "1 Si at 2.83 Å, 4 Sn at 2.97 Å and 6 Ti (4 at 3.14 and 2 at 3.40 Å)", "Ti": "2 Si at 2.56 Å (99° apart), 2 Ti at 2.88 Å, 2 Sn at 2.89 Å and 6 Zr (4 at 3.14 and 2 at 3.40 Å)", "Sn": "3 Ti at 2.89 Å and 6 Zr at 2.97 Å", "Si": "6 Ti at 2.56 Å and 3 Zr at 2.83 Å"}, "shortest_distances_of_other_pairs_Å": {"Zr–Zr": 3.88, "Sn–Sn": 3.88, "Si–Si": 3.88}, "lowest_mixture_of_other_formulas": [{"formula": "Zr3Ti2Sn3", "space_group": "P6_3/mcm", "share_of_atoms": 0.444, "formation_energy_eV_per_atom": -0.59, "structure_is_by_analogy": true}, {"formula": "ZrTiSi", "space_group": "P-62m", "share_of_atoms": 0.333, "formation_energy_eV_per_atom": -0.842, "structure_is_from": "OQMD"}, {"formula": "ZrTi2Sn", "space_group": "Cmcm", "share_of_atoms": 0.222, "formation_energy_eV_per_atom": -0.413, "structure_is_by_analogy": true}], "energy_above_that_mixture_meV_per_atom": -39}, "notes_on_the_results": {"notes": ["The formation energy is relative to ω-Zr (lower in r²SCAN than its usual form), ω-Ti (lower in r²SCAN than its usual form), grey Sn and diamond Si.", "The relaxed crystal is itself among the listed phases, one built by analogy with a form of Zr₃Ti₃Ge₂Si.", "No lower state came from starting with parallel or opposed spins."]}, "run_times": {"relaxation_and_ground_state": ["The learned potential PET-MAD, first guess at the structure, which DFT may not use (9 atoms): 10 s on 4 vCPUs (AMD EPYC).", "r²SCAN single point, 11 runs: from 13 s (9 atoms, 225 k-points, light settings) to 42 s (18 atoms, 5×5×5 k-mesh, spin-polarised, light settings) on 4 vCPUs, summing to 4.1 min.", "r²SCAN single point, 3 runs (18 atoms, spin-polarised, light settings): from 23 s (180 k-points) to 33 s (5×5×5 k-mesh) on 16 vCPUs (AMD EPYC), summing to 87 s.", "r²SCAN relaxation (9 atoms, 250 k-points, 6 steps): 22 s on 4 vCPUs (AMD EPYC).", "r²SCAN single point with band energies (9 atoms, 360 k-points, bands at 128 k-points): 12 s on 16 vCPUs (AMD EPYC).", "r²SCAN single point with density of states (9 atoms, 128 k-points, 1,024-point k-mesh for the density of states): 25 s on 4 vCPUs (Intel Xeon).", "r²SCAN+SOC single point with density of states (9 atoms, 128 k-points, 1,024-point k-mesh for the density of states): 21 s on 16 vCPUs (AMD EPYC).", "Together these used 52 vCPU-minutes."]}}